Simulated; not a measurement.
{"formula": "C21H15ClO", "space_group": "Cc", "property": "spin–orbit splittings at the band edges", "method": {"name": "r²SCAN with spin–orbit coupling", "program": "dft", "known_error": "In our tests on 11 semiconductors with no atom heavier than tellurium, r²SCAN's split-off energies were typically 5% under the measured ones (in Carrier and Wei, arXiv:cond-mat/0403409), while its gaps are usually too narrow, and its spin splittings have had only one test against measurement (Sakano et al., arXiv:1205.3005)."}, "notes": ["The bands, and so the gap, were made self-consistent with spin–orbit coupling, with no atom moved.", "Coordinates of k are in the reciprocal axes of the conventional cell.", "The remaining notes are on the crystal's structure and ground state.", "In a crystal of molecules, the gap in r²SCAN+rVV10 was typically 35 to 45% narrower than by G₀W₀ in our tests."], "values": {"r²SCAN_gap_without_the_coupling_eV": 2.28, "r²SCAN_gap_with_the_coupling_eV": 2.28, "valence_top_at": "near k = (0.62, 0.21, −0.38)", "conduction_bottom_at": "zone-boundary point k = (1, 0, 0)", "valence_spin_splitting_meV": 0, "conduction_spin_splitting_meV": 0, "conduction_spin_splitting_coefficient_α_eV_Å": "under 0.05"}, "structure": {"cell": {"a": 36.501, "b": 6.982, "c": 5.894, "beta": 92.64}, "sites": [["C", "4a", 0, 0.1625, 0], ["C", "4a", 0.0137, 0.334, 0.5881], ["C", "4a", 0.0354, 0.1679, 0.9238], ["C", "4a", 0.0431, 0.2515, 0.7148], ["C", "4a", 0.0806, 0.2524, 0.6304], ["C", "4a", 0.0876, 0.326, 0.4153], ["C", "4a", 0.1108, 0.1798, 0.7605], ["C", "4a", 0.1226, 0.3291, 0.336], ["C", "4a", 0.1459, 0.1842, 0.6823], ["C", "4a", 0.1527, 0.2591, 0.4672], ["C", "4a", 0.1885, 0.2599, 0.3709], ["C", "4a", 0.2209, 0.2166, 0.4763], ["C", "4a", 0.2544, 0.2141, 0.3462], ["C", "4a", 0.2904, 0.2287, 0.4735], ["C", "4a", 0.2936, 0.307, 0.6914], ["C", "4a", 0.322, 0.1721, 0.3667], ["C", "4a", 0.3278, 0.332, 0.7998], ["C", "4a", 0.3564, 0.193, 0.4742], ["C", "4a", 0.3588, 0.2745, 0.6902], ["C", "4a", 0.4711, 0.2588, 0.3693], ["C", "4a", 0.4783, 0.1711, 0.1644], ["H", "4a", 0.0179, 0.4043, 0.4279], ["H", "4a", 0.0572, 0.1034, 0.0287], ["H", "4a", 0.0654, 0.3816, 0.3065], ["H", "4a", 0.107, 0.1182, 0.9262], ["H", "4a", 0.1271, 0.3874, 0.1689], ["H", "4a", 0.1683, 0.1258, 0.7882], ["H", "4a", 0.189, 0.299, 0.1921], ["H", "4a", 0.2233, 0.1825, 0.6559], ["H", "4a", 0.2696, 0.3507, 0.7793], ["H", "4a", 0.3192, 0.1107, 0.198], ["H", "4a", 0.3303, 0.395, 0.9675], ["H", "4a", 0.3809, 0.1473, 0.3925], ["H", "4a", 0.4435, 0.2655, 0.4281], ["H", "4a", 0.4563, 0.1047, 0.0626], ["H", "4a", 0.495, 0.4046, 0.6614], ["O", "4a", 0.2531, 0.2027, 0.1376], ["Cl", "4a", 0.4014, 0.3043, 0.8287]], "relaxed_in": "r²SCAN+rVV10", "starting_structure": "a measured one from the Crystallography Open Database"}, "ground_state": {"method": "r²SCAN+rVV10", "program": "dft", "energy_above_hull_meV_per_atom": 194, "magnetic_order": "none"}, "notes_on_the_results": {"notes": ["Without the coupling, neither edge is a threefold level that lies clear of the other bands, so no split-off energy is given.", "Spins at the valence edge: the band's two branches lie within 1 meV of each other. The edge is a valley away from the k-points at which time reversal makes them meet, so it has no linear coefficient.", "Spins at the conduction edge: the band's two branches lie within 1 meV of each other. Near the zone-boundary point k = (1, 0, 0) they have no splitting that is linear in k, or one with a coefficient under 0.05 eV Å.", "The remaining notes are on the crystal's structure and ground state.", "Its volume ends 7% smaller than in the measured structure from which it began. The calculation leaves out thermal and zero-point expansion."]}, "run_times": {"this_property": ["r²SCAN single point, 2 runs (76 atoms): 18 s (20 k-points) and 37 s (63 k-points) on 16 vCPUs (Intel Xeon).", "r²SCAN single point with band energies, 2 runs (76 atoms, 20 k-points): 23 s (bands at 35 k-points) and 31 s (bands at 28 k-points) on 16 vCPUs.", "r²SCAN+SOC single point with band energies (76 atoms, 20 k-points, with a search for the band edges over many further k-points): 6.8 min on 16 vCPUs (Intel Xeon).", "Together these used 2.3 vCPU-hours."]}}